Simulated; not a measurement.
{"formula": "C6H15ClN2S", "space_group": "P-1", "property": "orbital make-up of the electronic states", "method": {"name": "r²SCAN+rVV10, with Löwdin's projections of the states", "program": "our DFT code", "known_error": "In our tests on 61 crystals, our DFT code and VASP agreed within 0.05 eV on a centre and 1 point on a share nine times in ten, but another choice of orbitals often changes a share by 10 to 60% of itself, and typically moves a centre by 0.1 eV, or by 0.3 for an early metal's d and 0.7 for a metal's p."}, "notes": ["Our DFT code projects the states on free atoms' orbitals, made orthogonal by Löwdin's method, and our own script averages over energy, so counts and shares are approximate.", "A shell's centre is the mean energy of the middle 80% of its filled states, over all its element's atoms, and its marks are the means around their 10% and 90% points. Its count includes its share of the bonds, so a formally empty shell has one too.", "Energies are from the valence-band top, and states are counted down to −12 eV. A shell may have gaps between its marks, so its centre is a mean and needn't be a level. Weight in a distant band can pull a mark far out, and the centre too.", "The shares of the highest filled and the lowest empty state are means over any states that are degenerate with them. Those within 0.3 eV can differ, since a flatter band nearby can outweigh that state.", "The rest of the states lies in shells that aren't named, such as most elements' outer s, or in no orbital, as between the atoms.", "The remaining notes are on the crystal's structure and ground state.", "In a crystal of molecules, the gap in r²SCAN+rVV10 was typically 35 to 45% narrower than by G₀W₀ in our tests."], "caution": "Some of these results are doubtful; see the notes after them.", "structure": {"cell": {"a": 5.93, "b": 7.454, "c": 10.591, "alpha": 80.59, "beta": 79.86, "gamma": 88.17}, "sites": [["C", "2i", 0.0992, 0.0983, 0.3098], ["C", "2i", 0.1109, 0.264, 0.6155], ["C", "2i", 0.2073, 0.6136, 0.2434], ["C", "2i", 0.2271, 0.9291, 0.2763], ["C", "2i", 0.2431, 0.7534, 0.7624], ["C", "2i", 0.3468, 0.6874, 0.8805], ["H", "2i", 0.0147, 0.9264, 0.5965], ["H", "2i", 0.0169, 0.184, 0.8109], ["H", "2i", 0.0334, 0.1672, 0.1172], ["H", "2i", 0.0293, 0.2978, 0.53], ["H", "2i", 0.0957, 0.5182, 0.2166], ["H", "2i", 0.2081, 0.3794, 0.6282], ["H", "2i", 0.2273, 0.1966, 0.3183], ["H", "2i", 0.2245, 0.1473, 0.6069], ["H", "2i", 0.2726, 0.5543, 0.3311], ["H", "2i", 0.2884, 0.7702, 0.956], ["H", "2i", 0.2961, 0.5454, 0.9167], ["H", "2i", 0.3279, 0.8785, 0.3517], ["H", "2i", 0.3513, 0.6523, 0.1653], ["H", "2i", 0.3419, 0.9554, 0.1826], ["H", "2i", 0.5329, 0.691, 0.8581], ["N", "2i", 0.0382, 0.8292, 0.7869], ["N", "2i", 0.0711, 0.7789, 0.2683], ["S", "2i", 0.3752, 0.7268, 0.6123], ["Cl", "2i", 0.241, 0.1824, 0.9306]], "relaxed_in": "r²SCAN+rVV10", "starting_structure": "a measured one from the Crystallography Open Database"}, "values": {"filled_shells": {"C 2p": {"electrons_per_atom": 2.9, "centre_eV": -5.52, "lower_mark_eV": -8.4, "upper_mark_eV": -3.6}, "H 1s": {"electrons_per_atom": 0.6, "centre_eV": -5.58, "lower_mark_eV": -9.3, "upper_mark_eV": -3.7}, "N 2p": {"electrons_per_atom": 3.2, "centre_eV": -6.51, "lower_mark_eV": -10.1, "upper_mark_eV": -1.7}, "S 3p": {"electrons_per_atom": 4.4, "centre_eV": -1.15, "lower_mark_eV": -4.7, "upper_mark_eV": 0.0}, "Cl 3p": {"electrons_per_atom": 5.7, "centre_eV": -1.08, "lower_mark_eV": -1.7, "upper_mark_eV": -0.8}}, "shares_within_0.3_eV_of_the_valence_band_top_percent": {"S 3p": 85, "C 2p": 6, "N 2p": 3, "H 1s": 1, "Cl 3p": 1, "the rest": 3}, "shares_within_0.3_eV_of_the_conduction_band_bottom_percent": {"C 2p": 48, "N 2p": 18, "S 3p": 17, "H 1s": 9, "the rest": 8}, "shares_of_the_highest_filled_state_percent": {"S 3p": 85, "C 2p": 6, "N 2p": 3, "Cl 3p": 2, "H 1s": 1, "the rest": 3}, "shares_of_the_lowest_empty_state_percent": {"C 2p": 49, "N 2p": 18, "S 3p": 14, "H 1s": 10, "Cl 3p": 1, "the rest": 9}}, "ground_state": {"method": "r²SCAN+rVV10", "program": "our DFT code", "energy_above_hull_meV_per_atom": 117, "magnetic_order": "none"}, "notes_on_the_results": {"notes": ["What a shell has below the lowest energy that is counted, as in the 2s bands of N, O and F, is left out, so its count can be short. That limit may run through a band here, so the marks and centres of N 2p may depend on it.", "The remaining notes are on the crystal's structure and ground state.", "Its volume ends 7% smaller than in the measured structure from which it began. The calculation leaves out thermal and zero-point expansion."]}, "run_times": {"this_property": ["Our DFT code, r²SCAN+rVV10 single point with density of states (50 atoms, 60 k-points, 480-point k-mesh for the density of states): 83 s on 16 vCPUs (AMD EPYC)."]}}